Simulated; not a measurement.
{"material": "amorphous SiO₂/largely crystalline HfO₂ with an oxide layer of 75% Eu and 25% Pr", "family": "dipole layers between amorphous silica and largely crystalline hafnia", "design": {"dopant": "Eu", "codopant": "Pr", "share": 25}, "added_cations_1e14_per_cm2": {"Eu": 5.44, "Pr": 1.81}, "method": "Learned potentials made this structure. NEP89 quenched the two films, and PET-MAD relaxed them, and then, with every mass set to 25 u, melted the middle of the stack at 5000 K, held it at 3200 K for 4.5 ps, cooled it to 1400 K in 9 ps and then to 100 K, and relaxed it. r²SCAN in VASP at 420 eV (PAW, Γ point, dipole correction) then relaxed it for up to 12 steps, towards 0.12 eV/Å. Atoms tagged 0 stayed where the potentials put them, and those tagged 2 moved as one body. A threshold shift is the vacuum step of a blank, which is the same stack with a layer of HfO₂, less this stack's. The learned potential is poor for open 4f shells, so it melted Y in place of Eu, and only the DFT relaxation tells the two apart. There Eu is trivalent, with its 4f electrons held in the core, so their levels are left out of the gap. The learned potential is poor for open 4f shells, so it melted La in place of Pr, and only the DFT relaxation tells the two apart. There Pr is trivalent, with its 4f electrons held in the core, so their levels are left out of the gap. Our DFT code has no PAW file of Eu, Gd or Yb with 4f in the core, so VASP calculated these cells. The undoped ones are our DFT code's.", "check_against_measurements": "This method missed its check: for six elements, differences between mean shifts were 0.32 V off, where 0.25 was allowed and predicting no change gives 0.44. That supports a large change's direction, and not its size. The other quantities are unchecked. No measured shift was compared for Eu. No measured shift was compared for Pr.", "limits": "There is no silicon channel, gate metal or fixed charge, and the layer was put at the interface by hand. The potentials have no explicit long-range electrostatics. PET-MAD's energies favour large dipoles more than r²SCAN's do, so it probably exaggerates differences between layers. The slab's free faces can set its gap. The melt's height is fixed by an assumed volume for each oxide, which the added thickness mostly repeats.", "note": "This is one small glass. Its step scatters from glass to glass by 0.6 to 1.2 V, depending on the layer, so only the mean of many is a prediction. A state's shares are of its weight inside VASP's PAW spheres, and another division would give other shares.", "caution": "Some of these results are doubtful; see the notes after them.", "zero_of_the_shifts": "The blank only adds HfO₂ to HfO₂, which should shift nothing, yet its vacuum step lies 0.26 ± 0.05 V from that of the stack with no layer, for an unknown cause. So the zero of these shifts is unsure by about that much, and those from the blank were mostly more negative than the measured ones.", "threshold_shift_of_all_cells_V": {"mean": -0.383, "standard_error": 0.066, "cells": 128, "mean_from_the_stack_with_no_layer": -0.118}, "r2SCAN": {"vacuum_step_hafnia_less_silica_eV": -1.393, "slab_gap_eV": 4.246, "highest_filled_state_shares": {"O": 0.94, "Si": 0.0, "Hf": 0.06, "Eu": 0.0, "Pr": 0.0}, "lowest_empty_state_shares": {"O": 0.16, "Si": 0.0, "Hf": 0.33, "Eu": 0.48, "Pr": 0.02}, "threshold_shift_V": -0.531, "largest_force_left_eV_per_angstrom": 0.09, "dopants": {"Eu": {"effective_coordination_number": 5.42, "oxygen_bond_angstrom": 2.296, "share_of_its_oxygens_on_Si": 0.41, "share_of_its_oxygens_on_Hf": 0.63}, "Pr": {"effective_coordination_number": 5.36, "oxygen_bond_angstrom": 2.384, "share_of_its_oxygens_on_Si": 0.55, "share_of_its_oxygens_on_Hf": 0.27}}, "Si_O_Si_bridges": 42, "oxygens_on_one_Si": 12, "O_O_bonds": 0}, "structure_from_the_learned_potentials": {"cell_angstrom": [10.5, 10.5, 29.0], "elements": "O O O O O Si O Si O O O O Si O Si O Si O Si O O O O Si O Si Si Si O Si O O O Si O Si Si O Si Si O O Si O O Si O Si O O O O O O O Si Si O O O O Si O O O O O O Si O O Si O O O O Hf O Hf Hf Hf Hf O O O O O O O Hf O O O O O O Hf O Hf Hf O O O O O O Hf O O O O Hf O Hf O O O Hf O Hf O O O O Hf O O O O O Hf Hf Hf O O Hf Hf O O Hf O Hf Hf Hf Eu O O Eu O Eu O Eu O O O Pr O Eu Pr O O Eu O O", "tags": "11101000101010011001111111101001000111111101001000110011101000000100001011211122222121222121112122121111212211212121222222112212221211111211211211111111111111111111", "positions_angstrom": [[6.466, 0.476, 9.732], [2.141, 7.871, 9.835], [5.624, 6.212, 11.234], [7.817, 4.798, 7.862], [5.643, 4.46, 14.508], [1.522, 1.25, 6.112], [5.402, 3.393, 7.605], [4.64, 0.647, 6.243], [1.924, 8.941, 15.118], [2.52, 8.545, 5.292], [4.388, 4.511, 9.679], [1.077, 5.396, 6.592], [4.813, 0.527, 9.394], [9.558, 6.74, 7.823], [8.636, 4.002, 6.706], [0.242, 2.766, 9.903], [1.484, 7.668, 11.305], [3.071, 0.876, 5.998], [10.462, 2.067, 8.465], [1.956, 8.836, 12.386], [10.173, 6.764, 13.797], [7.55, 6.808, 9.52], [4.207, 1.648, 10.359], [6.012, 3.226, 13.524], [9.248, 0.912, 8.8], [9.388, 7.401, 12.578], [1.759, 9.787, 13.699], [1.106, 8.886, 6.009], [4.774, 2.154, 13.686], [4.436, 5.568, 5.61], [0.708, 10.421, 5.549], [2.459, 5.499, 14.249], [4.964, 9.688, 5.609], [10.241, 6.297, 6.404], [1.336, 2.779, 5.506], [7.638, 9.7, 12.227], [5.02, 4.725, 11.17], [6.776, 8.615, 11.331], [2.273, 4.943, 12.757], [8.008, 1.038, 9.904], [1.869, 6.162, 11.777], [9.411, 3.538, 12.169], [2.011, 4.146, 6.138], [1.554, 3.487, 12.812], [1.316, 8.785, 7.635], [4.153, 4.334, 8.09], [8.06, 2.66, 10.131], [5.995, 3.208, 6.081], [0.04, 7.7, 5.626], [4.352, 5.691, 7.231], [8.126, 6.498, 12.075], [9.423, 4.99, 9.91], [7.597, 3.036, 5.975], [9.241, 5.176, 5.737], [3.532, 9.917, 9.41], [9.385, 3.516, 10.594], [7.011, 7.043, 11.027], [9.753, 3.099, 7.447], [6.781, 10.454, 13.325], [5.626, 4.54, 5.216], [3.855, 8.33, 7.53], [4.02, 8.399, 5.901], [4.667, 7.1, 5.164], [5.421, 1.825, 5.477], [1.115, 1.322, 7.657], [0.353, 0.046, 13.96], [2.792, 3.655, 7.491], [5.012, 0.698, 7.827], [2.661, 8.774, 8.553], [3.067, 4.83, 5.096], [6.051, 3.686, 11.931], [8.626, 5.834, 8.792], [9.385, 4.16, 15.593], [5.787, 5.682, 20.152], [2.253, 2.112, 23.902], [1.579, 8.511, 18.642], [5.748, 6.664, 18.35], [7.184, 8.033, 18.695], [7.502, 8.51, 23.475], [2.251, 5.923, 22.38], [0.502, 8.511, 23.478], [0.502, 3.259, 23.477], [7.502, 7.037, 22.087], [9.219, 0.468, 20.136], [0.501, 9.761, 21.893], [2.011, 0.546, 20.135], [0.503, 1.788, 22.088], [5.753, 7.365, 23.901], [0.503, 4.511, 21.895], [3.813, 1.395, 15.455], [9.25, 9.804, 23.849], [2.86, 0.503, 13.699], [3.946, 5.221, 18.254], [4.215, 7.99, 18.28], [9.251, 2.112, 23.901], [2.158, 3.185, 20.02], [4.003, 8.51, 23.479], [7.501, 1.787, 22.087], [5.884, 1.688, 18.549], [5.751, 5.923, 22.379], [9.237, 5.702, 20.245], [2.278, 5.692, 20.277], [7.723, 5.549, 18.138], [2.899, 3.018, 15.925], [2.252, 7.363, 23.904], [5.942, 0.39, 20.145], [5.751, 0.674, 22.377], [9.252, 7.363, 23.903], [7.39, 0.295, 18.011], [3.984, 2.347, 18.558], [4.0, 4.509, 21.896], [0.491, 9.75, 19.774], [7.501, 9.76, 21.892], [2.42, 6.745, 18.579], [4.0, 9.76, 21.894], [7.342, 3.038, 17.967], [2.249, 9.805, 23.852], [2.251, 0.674, 22.378], [0.502, 7.038, 22.088], [9.252, 0.675, 22.376], [5.752, 2.114, 23.902], [5.751, 4.555, 23.854], [0.362, 0.276, 17.98], [0.5, 5.838, 18.285], [7.502, 3.259, 23.478], [4.002, 1.787, 22.089], [5.792, 6.021, 16.506], [4.002, 7.036, 22.091], [7.5, 4.51, 21.894], [2.249, 4.554, 23.855], [7.575, 4.287, 19.791], [9.252, 5.924, 22.379], [7.578, 9.731, 19.752], [9.394, 8.467, 19.818], [9.243, 3.193, 19.858], [3.401, 8.92, 16.609], [4.0, 4.025, 19.882], [9.251, 4.553, 23.851], [3.719, 4.426, 12.117], [2.076, 1.69, 18.487], [5.752, 9.805, 23.851], [0.454, 4.299, 19.743], [9.135, 6.989, 18.539], [4.002, 3.259, 23.479], [7.3, 4.339, 16.086], [9.017, 0.872, 15.876], [8.747, 8.822, 13.065], [6.913, 0.43, 15.363], [10.362, 7.715, 11.292], [3.199, 2.088, 12.121], [5.536, 1.787, 16.42], [10.402, 9.696, 16.033], [2.633, 6.832, 16.556], [2.832, 0.336, 16.996], [5.869, 3.128, 20.029], [0.456, 5.887, 15.634], [0.603, 2.991, 18.064], [3.904, 5.013, 15.835], [9.839, 2.441, 13.99], [8.47, 0.231, 11.259], [4.855, 9.738, 15.667], [9.222, 1.771, 18.08], [7.339, 2.609, 14.257], [9.653, 7.756, 16.75]]}, "structure_after_r2SCAN": {"cell_angstrom": [10.5, 10.5, 29.0], "elements": "O O O O O Si O Si O O O O Si O Si O Si O Si O O O O Si O Si Si Si O Si O O O Si O Si Si O Si Si O O Si O O Si O Si O O O O O O O Si Si O O O O Si O O O O O O Si O O Si O O O O Hf O Hf Hf Hf Hf O O O O O O O Hf O O O O O O Hf O Hf Hf O O O O O O Hf O O O O Hf O Hf O O O Hf O Hf O O O O Hf O O O O O Hf Hf Hf O O Hf Hf O O Hf O Hf Hf Hf Eu O O Eu O Eu O Eu O O O Pr O Eu Pr O O Eu O O", "tags": "11101000101010011001111111101001000111111101001000110011101000000100001011211122222121222121112122121111212211212121222222112212221211111211211211111111111111111111", "positions_angstrom": [[6.477, 0.48, 9.719], [2.128, 7.865, 9.813], [5.604, 6.266, 11.229], [7.817, 4.798, 7.862], [5.736, 4.551, 14.378], [1.522, 1.25, 6.112], [5.402, 3.393, 7.605], [4.64, 0.647, 6.243], [2.014, 8.992, 15.022], [2.52, 8.545, 5.292], [4.356, 4.55, 9.672], [1.077, 5.396, 6.592], [4.826, 0.524, 9.382], [9.558, 6.74, 7.823], [8.636, 4.002, 6.706], [0.249, 2.758, 9.906], [1.451, 7.685, 11.269], [3.071, 0.876, 5.998], [10.462, 2.067, 8.465], [1.991, 8.846, 12.317], [10.178, 6.892, 13.799], [7.549, 6.788, 9.529], [4.226, 1.705, 10.269], [6.084, 3.279, 13.427], [9.25, 0.914, 8.772], [9.367, 7.493, 12.585], [1.86, 9.829, 13.604], [1.106, 8.886, 6.009], [4.834, 2.23, 13.636], [4.436, 5.568, 5.61], [0.708, 10.421, 5.549], [2.413, 5.524, 14.215], [4.964, 9.688, 5.609], [10.241, 6.297, 6.404], [1.336, 2.779, 5.506], [7.609, 9.756, 12.158], [5.001, 4.779, 11.145], [6.79, 8.649, 11.261], [2.238, 4.976, 12.718], [8.013, 1.055, 9.868], [1.798, 6.169, 11.736], [9.384, 3.608, 12.134], [2.011, 4.146, 6.138], [1.526, 3.516, 12.777], [1.316, 8.785, 7.635], [4.153, 4.334, 8.09], [8.071, 2.68, 10.088], [5.995, 3.208, 6.081], [0.04, 7.7, 5.626], [4.352, 5.691, 7.231], [8.11, 6.562, 12.106], [9.461, 5.003, 9.883], [7.597, 3.036, 5.975], [9.241, 5.176, 5.737], [3.54, 9.915, 9.418], [9.392, 3.535, 10.571], [7.006, 7.068, 11.022], [9.753, 3.099, 7.447], [6.684, 10.531, 13.177], [5.626, 4.54, 5.216], [3.855, 8.33, 7.53], [4.02, 8.399, 5.901], [4.667, 7.1, 5.164], [5.421, 1.825, 5.477], [1.115, 1.322, 7.657], [0.489, 0.164, 13.829], [2.792, 3.655, 7.491], [5.012, 0.698, 7.827], [2.661, 8.774, 8.553], [3.067, 4.83, 5.096], [6.049, 3.722, 11.836], [8.626, 5.834, 8.792], [9.583, 4.166, 15.58], [5.917, 5.831, 20.028], [2.389, 2.276, 23.75], [1.682, 8.664, 18.489], [5.855, 6.812, 18.23], [7.276, 8.179, 18.639], [7.639, 8.674, 23.323], [2.387, 6.088, 22.228], [0.638, 8.675, 23.326], [0.639, 3.424, 23.325], [7.639, 7.201, 21.935], [9.362, 0.644, 20.008], [0.638, 9.926, 21.741], [2.152, 0.705, 19.99], [0.639, 1.952, 21.936], [5.89, 7.529, 23.749], [0.639, 4.676, 21.743], [3.927, 1.414, 15.37], [9.386, 9.968, 23.696], [3.018, 0.482, 13.623], [4.068, 5.373, 18.161], [4.299, 8.105, 18.176], [9.388, 2.276, 23.749], [2.293, 3.334, 19.903], [4.139, 8.674, 23.326], [7.638, 1.951, 21.935], [6.004, 1.831, 18.436], [5.888, 6.088, 22.227], [9.36, 5.877, 20.122], [2.396, 5.84, 20.152], [7.812, 5.715, 18.029], [2.966, 2.994, 15.891], [2.388, 7.527, 23.752], [6.087, 0.554, 20.024], [5.888, 0.838, 22.225], [9.388, 7.527, 23.751], [7.516, 0.44, 17.89], [4.122, 2.501, 18.45], [4.136, 4.674, 21.744], [0.621, 9.944, 19.632], [7.638, 9.925, 21.739], [2.519, 6.888, 18.469], [4.136, 9.924, 21.742], [7.399, 3.217, 17.851], [2.386, 9.969, 23.7], [2.388, 0.839, 22.226], [0.639, 7.202, 21.936], [9.388, 0.839, 22.224], [5.888, 2.278, 23.75], [5.888, 4.72, 23.702], [0.508, 0.468, 17.864], [0.608, 5.994, 18.183], [7.638, 3.423, 23.326], [4.139, 1.952, 21.936], [5.876, 6.201, 16.384], [4.138, 7.2, 21.939], [7.636, 4.675, 21.742], [2.385, 4.718, 23.702], [7.669, 4.444, 19.667], [9.389, 6.088, 22.226], [7.727, 9.906, 19.621], [9.528, 8.67, 19.637], [9.362, 3.398, 19.704], [3.471, 9.001, 16.529], [4.13, 4.16, 19.768], [9.388, 4.717, 23.699], [3.711, 4.498, 12.116], [2.225, 1.861, 18.346], [5.889, 9.969, 23.699], [0.595, 4.454, 19.622], [9.216, 7.134, 18.462], [4.138, 3.423, 23.327], [7.423, 4.504, 15.942], [9.148, 0.985, 15.726], [8.699, 8.912, 13.066], [7.013, 0.478, 15.248], [10.33, 7.79, 11.284], [3.198, 2.101, 12.054], [5.627, 1.872, 16.33], [10.522, 9.773, 15.962], [2.695, 6.915, 16.463], [2.936, 0.408, 16.913], [5.993, 3.273, 19.919], [0.525, 6.003, 15.618], [0.787, 3.196, 17.953], [3.977, 5.054, 15.756], [9.946, 2.509, 13.932], [8.496, 0.258, 11.218], [4.915, 9.819, 15.593], [9.361, 2.006, 17.877], [7.428, 2.67, 14.138], [9.718, 7.811, 16.653]]}, "notes_on_the_results": {"known_limit": "Where our DFT code holds a lanthanide's 4f shell in the core, it uses pslibrary's PAW files with an added f projector. That projector was set by agreement with VASP, so a repeat in VASP isn't wholly independent. "}, "run_times": ["melt and quench of 2 cells with the learned potential PET-MAD, 64 runs (164 atoms): 2,054 to 5,279 s each on 4 vCPUs (AMD EPYC, Intel Xeon).", "r²SCAN relaxation in VASP, 128 runs (164 atoms): 1,186 to 5,922 s each on 16 vCPUs (AMD EPYC, Intel Xeon).", "HSE06 single point in VASP, 4 runs (164 atoms): 1,214 to 2,394 s each on 16 vCPUs (AMD EPYC)."]}